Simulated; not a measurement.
{"formula": "Sb2AsS2", "space_group": "C2/m", "property": "core-level shift in X-ray photoemission", "of": {"line": "S 2p", "reference": "2H-TaS₂, in space group 194"}, "method": {"name": "r²SCAN without spin–orbit coupling, with a core electron taken out of one atom in a supercell of 50 atoms, and the valence electrons relaxed (ΔSCF). Our own script subtracts the reference crystal's result", "program": "VASP 6.6.1, with our DFT code and pydefect 0.10.1 for a charged supercell's images", "known_error": "In our tests on 31 lines of mostly covalent crystals with a gap and no oxygen or halogen, it missed the measured shifts by 0.3 eV on average, usually too high, and by about 0.9 in diamond, AlN and ZnS, while in ionic oxides most shifts were about 1 eV too high."}, "notes": ["The hole leaves the supercell charged. The screening part includes a correction of +0.13 eV for its periodic images, with the electrons' permittivity of 12.5 to 16.1 that our DFT code gives in r²SCAN.", "Counted from the valence band's top, as the known error's measurements of such crystals are too, a shift tells as much of that top as of the atom's charge. Counted from the Fermi level, as most spectra are, the line would lie higher by up to that top's real distance from the conduction band. The top is r²SCAN's, whose error differs between kinds of state, so a small shift between two crystals with unlike tops may be the functional's.", "If the valence band's top is mainly of the p states of Sb, spin–orbit coupling would raise it, and the shift with it, by tenths of an eV.", "The sites of S are numbered as the structure lists them, and a value without a site is the mean over its atoms.", "A positive shift is a higher binding energy than the reference's. The initial-state part is from the level's depth in the ground state, and the screening part is positive where the hole is screened less well than in the reference. Satellites, vibrations and surfaces are left out.", "The level's depth is from the crystal's own cell, and the screening part from two runs of the supercell with the same settings, with the hole and without. There the hole's atom is a species of its own, and the others may have softer PAW files.", "The reference was calculated at its measured structure."], "caution": "The crystal's structure or ground state is in some doubt; see the notes after the results.", "structure": {"cell": {"a": 10.886, "b": 3.95, "c": 12.748, "beta": 116.45}, "sites": [["Sb", "4i", 0.0499, 0, 0.3301], ["Sb", "4i", 0.1909, 0, 0.1011], ["As", "4i", 0.3949, 0, 0.5117], ["S", "4i", 0.2037, 0, 0.737], ["S", "4i", 0.3996, 0, 0.0748]], "relaxed_in": "r²SCAN+rVV10", "starting_structure": "a measured one from the Crystallography Open Database"}, "values": {"binding_energy_from_the_valence_band_top_eV": 161.4, "binding_energy_shift_eV": 0.59, "initial_state_part_eV": 0.63, "screening_part_eV": -0.04, "binding_energy_from_the_valence_band_top_by_site_eV": {"S1": 161.46, "S2": 161.35}, "binding_energy_shift_by_site_eV": {"S1": 0.65, "S2": 0.54}, "initial_state_part_by_site_eV": {"S1": 0.73, "S2": 0.54}, "screening_part_by_site_eV": {"S1": -0.09, "S2": 0.0}, "counted_from": "the valence band's top", "reference_counted_from": "the Fermi level"}, "ground_state": {"method": "r²SCAN+rVV10", "program": "our DFT code", "energy_above_hull_meV_per_atom": 0, "magnetic_order": "none"}, "notes_on_the_results": {"notes": ["The remaining notes are on the crystal's structure and ground state.", "In r²SCAN+rVV10, a gap as narrow as this crystal's is often half the real one, or less."]}, "run_times": {"this_property": ["Our DFT code, r²SCAN DFPT permittivity and Born charges with their ground state (10 atoms, 144 k-points, 144-point k-mesh for the density and further k-points of its own for the field's response): 79 s on 16 vCPUs (AMD EPYC).", "pydefect, image-charge correction: 2 s on 4 vCPUs (Intel Xeon).", "Its runs, timed or not, include those on its reference."]}}